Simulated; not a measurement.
{"formula": "Sc4MgC2S", "space_group": "P-6m2", "property": "Bader charges", "method": {"name": "r²SCAN, with Bader's analysis of the density", "program": "our DFT code", "known_error": "In our tests on over 100 crystals, our DFT code's and VASP's mean charges of an element differed by 0.01 e in the median, and by about 0.3 e at most, in perchlorates, where our DFT code's match a calculation with all the electrons."}, "notes": ["Sites are numbered by element in the order of the structure's list, and are given only where an element's atoms differ by 0.05 e or more.", "A Bader charge is not an oxidation state: in a salt it's usually smaller, and in an alloy it also counts how the atoms share the space.", "Our own script averages the atoms' charges, and gives any maximum of the density on a bond between two like atoms of a non-metal or metalloid to those atoms.", "Electrons between the atoms, as in an electride, count as an atom's unless the density has a maximum there."], "caution": "The crystal's structure or ground state is in some doubt; see the notes after the results.", "values": {"mean_charges_e": {"Sc": 1.64, "Mg": -0.68, "C": -2.25, "S": -1.4}, "charges_of_unlike_sites_e": {"Sc1": 1.75, "Sc2": 1.54}, "mean_basin_volumes_Å3": {"Sc": 11.4, "Mg": 34.8, "C": 18.7, "S": 22.9}}, "structure": {"cell": {"a": 3.394, "c": 14.081}, "sites": [["Sc", "2g", 0, 0, 0.3753], ["Sc", "2h", "1/3", "2/3", 0.2027], ["Mg", "1a", 0, 0, 0], ["C", "2i", "2/3", "1/3", 0.2856], ["S", "1d", "1/3", "2/3", 0.5]], "relaxed_in": "r²SCAN", "starting_structure": "a calculated one from the Open Quantum Materials Database"}, "ground_state": {"method": "r²SCAN", "program": "our DFT code", "energy_above_hull_meV_per_atom": 23, "magnetic_order": "ferromagnetic", "kind_of_order_is_decided_in_this_method": false}, "notes_on_the_results": {"notes": ["The remaining notes are on the crystal's structure and ground state.", "The magnetic order is undecided, since no order with opposed spins was tried. DFT often gives a metal weak moments that the real one lacks, so this one's may not be real."]}, "run_times": {"this_property": ["Our DFT code, r²SCAN single point with Bader charges (8 atoms, 900 k-points, spin-polarised): 38 s on 4 vCPUs (AMD EPYC)."]}}